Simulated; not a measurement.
{"material": "amorphous SiO₂/largely crystalline HfO₂ with an oxide layer of 75% Y and 25% Eu", "family": "dipole layers between amorphous silica and largely crystalline hafnia", "design": {"dopant": "Y", "codopant": "Eu", "share": 25}, "added_cations_1e14_per_cm2": {"Eu": 1.81, "Y": 5.44}, "method": "Learned potentials made this structure. NEP89 quenched the two films, and PET-MAD relaxed them, and then, with every mass set to 25 u, melted the middle of the stack at 5000 K, held it at 3200 K for 4.5 ps, cooled it to 1400 K in 9 ps and then to 100 K, and relaxed it. r²SCAN in VASP at 420 eV (PAW, Γ point, dipole correction) then relaxed it for up to 12 steps, towards 0.12 eV/Å. Atoms tagged 0 stayed where the potentials put them, and those tagged 2 moved as one body. A threshold shift is the vacuum step of a blank, which is the same stack with a layer of HfO₂, less this stack's. The learned potential is poor for open 4f shells, so it melted Y in place of Eu, and only the DFT relaxation tells the two apart. There Eu is trivalent, with its 4f electrons held in the core, so their levels are left out of the gap. Our DFT code has no PAW file of Eu, Gd or Yb with 4f in the core, so VASP calculated these cells. The undoped ones are our DFT code's.", "check_against_measurements": "This method missed its check: for six elements, differences between mean shifts were 0.32 V off, where 0.25 was allowed and predicting no change gives 0.44. That supports a large change's direction, and not its size. The other quantities are unchecked. No measured shift was compared for Eu. Measured with Y alone, in other stacks: −0.14 V for 0.1 nm of its oxide, and −0.22 V for 0.7 nm (Zheng et al., IEEE Transactions on Electron Devices, 2022).", "limits": "There is no silicon channel, gate metal or fixed charge, and the layer was put at the interface by hand. The potentials have no explicit long-range electrostatics. PET-MAD's energies favour large dipoles more than r²SCAN's do, so it probably exaggerates differences between layers. The slab's free faces can set its gap. The melt's height is fixed by an assumed volume for each oxide, which the added thickness mostly repeats.", "note": "This is one small glass. Its step scatters from glass to glass by 0.6 to 1.2 V, depending on the layer, so only the mean of many is a prediction. A state's shares are of its weight inside VASP's PAW spheres, and another division would give other shares.", "zero_of_the_shifts": "The blank only adds HfO₂ to HfO₂, which should shift nothing, yet its vacuum step lies 0.26 ± 0.05 V from that of the stack with no layer, for an unknown cause. So the zero of these shifts is unsure by about that much, and those from the blank were mostly more negative than the measured ones.", "threshold_shift_of_all_cells_V": {"mean": -0.601, "standard_error": 0.073, "cells": 128, "mean_from_the_stack_with_no_layer": -0.336}, "r2SCAN": {"vacuum_step_hafnia_less_silica_eV": 0.167, "slab_gap_eV": 3.672, "highest_filled_state_shares": {"Si": 0.0, "O": 0.95, "Hf": 0.05, "Eu": 0.0, "Y": 0.0}, "lowest_empty_state_shares": {"Si": 0.1, "O": 0.29, "Hf": 0.14, "Eu": 0.23, "Y": 0.24}, "threshold_shift_V": -1.434, "largest_force_left_eV_per_angstrom": 0.14, "dopants": {"Eu": {"effective_coordination_number": 5.11, "oxygen_bond_angstrom": 2.293, "share_of_its_oxygens_on_Si": 0.5, "share_of_its_oxygens_on_Hf": 0.7}, "Y": {"effective_coordination_number": 5.17, "oxygen_bond_angstrom": 2.272, "share_of_its_oxygens_on_Si": 0.57, "share_of_its_oxygens_on_Hf": 0.48}}, "Si_O_Si_bridges": 41, "oxygens_on_one_Si": 14, "O_O_bonds": 0}, "structure_from_the_learned_potentials": {"cell_angstrom": [10.5, 10.5, 29.0], "elements": "Si O Si O O O O O O Si O O Si O O O Si O O O Si O O O Si O O O O O Si O Si Si Si Si Si Si O O O O O Si Si O O O Si O O Si O Si Si O O Si O Si O O O O Si O O O O O Si O O O O Hf O O O O Hf O O Hf O Hf Hf O O O O O Hf O Hf O Hf O Hf Hf Hf O Hf O Hf O Hf O Hf O O Hf O O Hf O Hf O O O O O O Hf Hf Hf Hf O O O O Hf O O O O O O O O O Hf O O Eu Y O O Y O O Y O O Y Eu O Y Y O O O O O", "tags": "11010110011110111000000011111010111100011100100100101001100110111001000112222112122212121111211211121212221122211211221112111221122222221111221211111111111111111111", "positions_angstrom": [[8.07, 4.218, 9.388], [6.306, 3.14, 12.962], [9.562, 9.841, 6.384], [10.46, 9.646, 11.261], [8.583, 8.67, 5.776], [9.513, 3.928, 10.14], [7.019, 0.252, 13.23], [3.155, 3.699, 7.939], [9.185, 4.072, 5.679], [3.002, 5.042, 11.329], [7.807, 1.36, 15.544], [0.026, 2.278, 11.958], [7.806, 7.308, 9.387], [2.905, 9.26, 7.671], [4.177, 8.022, 9.513], [6.849, 4.087, 10.478], [2.782, 8.842, 9.223], [1.441, 1.63, 7.374], [7.373, 2.01, 5.858], [2.531, 6.176, 7.389], [7.741, 3.559, 6.31], [5.068, 5.57, 7.668], [2.299, 7.861, 5.448], [6.284, 1.317, 8.13], [3.223, 9.73, 11.93], [1.302, 2.746, 9.627], [9.209, 7.908, 9.858], [4.311, 4.132, 11.67], [1.191, 1.215, 15.148], [8.574, 0.166, 7.4], [5.381, 8.6, 10.458], [7.752, 3.458, 7.965], [1.555, 7.207, 12.846], [6.409, 1.027, 9.728], [5.762, 3.379, 11.434], [7.893, 0.006, 14.554], [7.122, 0.737, 6.873], [2.515, 6.272, 5.771], [0.587, 4.054, 7.394], [2.83, 10.014, 10.372], [2.19, 8.746, 12.758], [3.229, 5.489, 9.8], [2.121, 0.061, 5.47], [1.067, 1.28, 5.805], [6.287, 6.092, 16.278], [4.037, 5.784, 5.294], [10.129, 0.573, 5.471], [1.372, 8.097, 9.507], [3.575, 5.255, 8.223], [0.416, 9.106, 6.895], [7.888, 1.299, 10.245], [7.108, 8.424, 6.474], [0.436, 7.054, 11.675], [5.492, 5.781, 6.108], [1.964, 9.177, 6.345], [6.614, 7.537, 10.497], [4.679, 8.944, 11.902], [1.657, 3.068, 8.111], [7.347, 8.009, 8.034], [0.374, 3.322, 10.794], [8.067, 5.775, 9.03], [6.373, 9.893, 6.315], [2.821, 6.227, 12.432], [1.556, 4.235, 11.6], [0.121, 8.224, 10.562], [0.985, 2.749, 5.096], [1.237, 5.369, 5.223], [5.409, 1.932, 10.732], [6.233, 7.219, 5.842], [6.572, 4.59, 5.782], [0.334, 4.105, 5.793], [2.59, 6.506, 17.428], [7.949, 9.838, 18.451], [2.498, 8.16, 22.083], [0.735, 3.227, 23.898], [4.247, 7.046, 22.37], [5.992, 5.64, 21.884], [0.672, 1.493, 20.287], [2.052, 1.003, 18.115], [7.751, 0.42, 23.835], [4.824, 3.004, 18.96], [4.243, 3.231, 23.896], [0.741, 0.418, 23.841], [4.241, 1.796, 22.372], [9.722, 3.98, 19.336], [0.747, 7.044, 22.377], [9.654, 5.934, 19.709], [7.739, 3.229, 23.894], [7.881, 6.797, 20.176], [4.391, 5.015, 18.788], [0.814, 6.832, 20.23], [1.898, 4.42, 19.299], [9.489, 4.379, 23.471], [9.424, 0.003, 14.001], [6.021, 6.036, 19.656], [2.485, 0.383, 21.886], [9.329, 0.208, 19.743], [6.31, 1.921, 18.038], [8.056, 2.959, 18.691], [2.489, 4.378, 23.472], [2.137, 10.342, 19.776], [5.991, 2.911, 22.076], [6.409, 0.127, 17.128], [4.239, 5.67, 23.838], [0.737, 1.793, 22.369], [4.253, 8.479, 23.898], [3.029, 1.264, 16.232], [9.805, 6.47, 17.754], [5.992, 4.38, 23.466], [7.746, 8.479, 23.896], [5.997, 8.163, 22.075], [3.648, 8.276, 17.106], [9.765, 3.287, 14.596], [9.49, 5.639, 21.891], [2.643, 6.26, 19.465], [0.705, 3.157, 16.862], [9.5, 9.632, 23.467], [9.5, 8.161, 22.083], [6.696, 6.624, 17.775], [7.36, 9.39, 15.626], [7.986, 1.682, 20.247], [0.752, 8.476, 23.904], [3.437, 2.611, 14.699], [9.895, 1.687, 16.12], [0.993, 2.811, 18.803], [7.742, 1.795, 22.365], [6.0, 9.628, 23.466], [6.641, 4.12, 19.492], [4.367, 7.01, 20.272], [5.994, 0.386, 21.884], [7.738, 5.672, 23.843], [7.747, 7.046, 22.371], [4.244, 0.42, 23.84], [2.488, 2.907, 22.086], [9.495, 0.386, 21.88], [2.483, 5.635, 21.888], [0.852, 7.274, 14.294], [2.834, 8.662, 18.923], [4.86, 6.887, 15.974], [1.723, 4.767, 14.973], [0.741, 5.668, 23.848], [2.498, 9.629, 23.472], [3.985, 1.772, 20.174], [9.489, 2.914, 22.078], [8.693, 8.282, 17.139], [1.432, 3.014, 13.772], [3.644, 2.863, 17.363], [2.733, 9.614, 15.985], [3.517, 4.788, 16.22], [4.971, 0.714, 15.745], [5.184, 9.318, 17.767], [7.507, 3.74, 14.893], [9.615, 1.533, 18.167], [5.776, 4.526, 16.072], [9.084, 0.609, 11.824], [0.86, 9.48, 14.775], [0.377, 9.499, 19.695], [5.036, 1.339, 13.628], [10.371, 5.049, 16.04], [3.25, 0.579, 12.775], [5.968, 9.986, 9.908], [8.554, 3.546, 16.807], [7.684, 6.057, 15.397], [10.03, 9.857, 16.424]]}, "structure_after_r2SCAN": {"cell_angstrom": [10.5, 10.5, 29.0], "elements": "Si O Si O O O O O O Si O O Si O O O Si O O O Si O O O Si O O O O O Si O Si Si Si Si Si Si O O O O O Si Si O O O Si O O Si O Si Si O O Si O Si O O O O Si O O O O O Si O O O O Hf O O O O Hf O O Hf O Hf Hf O O O O O Hf O Hf O Hf O Hf Hf Hf O Hf O Hf O Hf O Hf O O Hf O O Hf O Hf O O O O O O Hf Hf Hf Hf O O O O Hf O O O O O O O O O Hf O O Eu Y O O Y O O Y O O Y Eu O Y Y O O O O O", "tags": "11010110011110111000000011111010111100011100100100101001100110111001000112222112122212121111211211121212221122211211221112111221122222221111221211111111111111111111", "positions_angstrom": [[8.086, 4.205, 9.392], [6.424, 3.085, 12.93], [9.562, 9.841, 6.384], [10.568, 9.65, 10.983], [8.583, 8.67, 5.776], [9.531, 3.959, 10.166], [7.312, 0.223, 13.176], [3.155, 3.699, 7.939], [9.185, 4.072, 5.679], [3.068, 5.041, 11.313], [8.229, 1.274, 15.436], [0.133, 2.26, 11.937], [7.863, 7.279, 9.357], [2.905, 9.26, 7.671], [4.306, 8.048, 9.477], [6.85, 4.095, 10.458], [2.871, 8.804, 9.214], [1.441, 1.63, 7.374], [7.373, 2.01, 5.858], [2.531, 6.176, 7.389], [7.741, 3.559, 6.31], [5.068, 5.57, 7.668], [2.299, 7.861, 5.448], [6.284, 1.317, 8.13], [3.281, 9.726, 11.905], [1.302, 2.757, 9.618], [9.323, 7.788, 9.748], [4.349, 4.103, 11.685], [1.527, 1.193, 15.134], [8.574, 0.166, 7.4], [5.489, 8.609, 10.462], [7.752, 3.458, 7.965], [1.619, 7.177, 12.809], [6.472, 1.048, 9.731], [5.811, 3.361, 11.444], [8.258, -0.094, 14.459], [7.122, 0.737, 6.873], [2.515, 6.272, 5.771], [0.587, 4.054, 7.394], [2.897, 9.99, 10.342], [2.238, 8.722, 12.685], [3.304, 5.497, 9.792], [2.121, 0.061, 5.47], [1.067, 1.28, 5.805], [6.673, 6.024, 16.153], [4.037, 5.784, 5.294], [10.129, 0.573, 5.471], [1.522, 7.955, 9.499], [3.575, 5.255, 8.223], [0.416, 9.106, 6.895], [7.943, 1.384, 10.232], [7.108, 8.424, 6.474], [0.453, 7.066, 11.679], [5.492, 5.781, 6.108], [1.964, 9.177, 6.345], [6.723, 7.548, 10.515], [4.76, 8.969, 11.892], [1.657, 3.068, 8.111], [7.347, 8.009, 8.034], [0.406, 3.348, 10.804], [8.05, 5.746, 8.972], [6.373, 9.893, 6.315], [2.91, 6.268, 12.35], [1.607, 4.271, 11.558], [0.214, 8.157, 10.469], [0.985, 2.749, 5.096], [1.237, 5.369, 5.223], [5.443, 1.914, 10.733], [6.233, 7.219, 5.842], [6.572, 4.59, 5.782], [0.334, 4.105, 5.793], [3.062, 6.482, 17.35], [8.358, 9.88, 18.398], [2.996, 8.16, 21.947], [1.233, 3.226, 23.762], [4.745, 7.046, 22.233], [6.49, 5.64, 21.748], [1.155, 1.489, 20.168], [2.472, 0.99, 18.007], [8.249, 0.42, 23.698], [5.285, 2.997, 18.827], [4.741, 3.23, 23.76], [1.239, 0.417, 23.704], [4.738, 1.795, 22.235], [10.164, 3.963, 19.227], [1.245, 7.043, 22.24], [10.148, 5.899, 19.597], [8.236, 3.229, 23.758], [8.374, 6.793, 20.007], [4.842, 4.989, 18.745], [1.297, 6.818, 20.103], [2.342, 4.402, 19.195], [9.987, 4.379, 23.335], [9.73, -0.218, 13.79], [6.487, 6.01, 19.566], [2.983, 0.383, 21.75], [9.803, 0.211, 19.643], [6.763, 1.902, 17.942], [8.497, 2.939, 18.627], [2.986, 4.378, 23.335], [2.587, 10.339, 19.666], [6.488, 2.911, 21.94], [6.848, 0.112, 17.033], [4.737, 5.67, 23.701], [1.234, 1.793, 22.233], [4.751, 8.478, 23.762], [3.417, 1.234, 16.171], [10.242, 6.403, 17.635], [6.49, 4.38, 23.329], [8.244, 8.479, 23.76], [6.495, 8.163, 21.938], [4.109, 8.247, 17.019], [10.124, 3.248, 14.51], [9.988, 5.639, 21.754], [3.123, 6.217, 19.386], [1.106, 3.207, 16.765], [9.998, 9.631, 23.331], [9.998, 8.161, 21.946], [7.105, 6.567, 17.644], [7.695, 9.315, 15.532], [8.455, 1.671, 20.145], [1.249, 8.476, 23.767], [3.778, 2.526, 14.616], [10.257, 1.715, 16.089], [1.423, 2.818, 18.683], [8.24, 1.795, 22.229], [6.497, 9.628, 23.33], [7.101, 4.109, 19.375], [4.847, 7.009, 20.146], [6.492, 0.386, 21.748], [8.236, 5.672, 23.707], [8.244, 7.046, 22.234], [4.741, 0.42, 23.703], [2.986, 2.907, 21.95], [9.993, 0.386, 21.743], [2.981, 5.635, 21.752], [0.99, 7.152, 14.29], [3.32, 8.698, 18.799], [5.273, 6.84, 15.835], [2.118, 4.711, 14.793], [1.239, 5.668, 23.712], [2.996, 9.628, 23.335], [4.465, 1.776, 20.042], [9.987, 2.913, 21.941], [8.988, 8.191, 17.144], [1.764, 2.901, 13.688], [4.064, 2.833, 17.268], [3.17, 9.588, 15.914], [3.875, 4.738, 16.11], [5.369, 0.71, 15.685], [5.689, 9.235, 17.624], [7.846, 3.633, 14.825], [10.08, 1.55, 18.104], [6.144, 4.461, 15.999], [9.25, 0.571, 11.718], [1.176, 9.44, 14.824], [0.837, 9.498, 19.553], [5.285, 1.195, 13.541], [10.741, 5.085, 15.835], [3.336, 0.564, 12.766], [6.102, 9.992, 9.934], [8.936, 3.451, 16.708], [8.077, 5.936, 15.281], [10.282, 9.953, 16.37]]}, "run_times": ["melt and quench of 2 cells with the learned potential PET-MAD, 64 runs (164 atoms): 2,312 to 5,777 s each on 4 vCPUs (AMD EPYC, Intel Xeon).", "r²SCAN relaxation in VASP, 128 runs (164 atoms): 1,114 to 4,416 s each on 16 vCPUs (AMD EPYC, Intel Xeon).", "HSE06 single point in VASP, 4 runs (164 atoms): 1,417 to 2,151 s each on 16 vCPUs (AMD EPYC)."]}